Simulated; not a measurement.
{"formula": "SrCaNF", "space_group": "R3m", "property": "Pockels effect", "method": {"name": "r²SCAN perturbation theory for χ⁽²⁾, the Raman tensors, the Born charges and the vibrations at Γ, in a clamped cell at 0 K and at low optical frequency", "program": "The DFT code, with our own scripts for combining those by Veithen, Gonze and Ghosez's formula", "known_error": "In our tests on ten bulk crystals with gaps over 1.5 eV in r²SCAN, a main entry was typically 16% from the measured one and 0.6 to 1.3 times it, but three or four times off against films of AlN and GaN, and other entries were rougher."}, "notes": ["r is in Voigt's notation, with x along a and z along c. Symmetry gives the entries that aren't listed, and all change sign in the inverted crystal.", "Each largest value is over all polarisations of the light and directions of the field. The field's sense, which isn't given, is the one that makes r positive, and its parts' signs follow that.", "A field E changes the refractive index n by −n³rE/2.", "The remaining notes are on the crystal's structure and ground state.", "The gap in r²SCAN is typically 20 to 30% too narrow, by our tests."], "values": {"largest_r_pm_per_V": 6.97, "largest_n3r_pm_per_V": 68.5, "largest_n3r_over_the_permittivity_along_the_field_pm_per_V": 5.14, "of_the_largest_r": {"light_polarised": "at θ = 78° from z and φ = −30° from x", "field": "at θ = 32° from z and φ = −30° from x", "electrons_part_pm_per_V": 4.55, "ions_part_pm_per_V": 2.43, "clamped_permittivity_along_the_field": 14.3, "vibrations_that_give_most": [{"frequency_cm-1": 173, "part_pm_per_V": 2.03, "kinetic_energy": "81% on F and 14% on Sr"}, {"frequency_cm-1": 294, "part_pm_per_V": 0.8, "kinetic_energy": "68% on Ca and 30% on Sr"}, {"frequency_cm-1": 111, "part_pm_per_V": -0.64, "kinetic_energy": "87% on F"}]}, "of_the_largest_n3r_over_the_permittivity": {"light_polarised": "at θ = 86° from z and φ = −30° from x", "field": "at θ = 14° from z and φ = −30° from x", "refractive_index": 2.149, "r_pm_per_V": 6.72, "electrons_part_pm_per_V": 3.59, "ions_part_pm_per_V": 3.13, "clamped_permittivity_along_the_field": 13.0, "vibrations_that_give_most": [{"frequency_cm-1": 173, "part_pm_per_V": 2.45, "kinetic_energy": "81% on F and 14% on Sr"}, {"frequency_cm-1": 294, "part_pm_per_V": 0.89, "kinetic_energy": "68% on Ca and 30% on Sr"}]}, "r_pm_per_V": {"r13": 6.2, "r51": 2.84, "r22": 2.63, "r33": -0.17}, "electrons_parts_pm_per_V": {"r13": 2.88, "r51": 3.76, "r22": 2.8, "r33": -0.16}, "ions_parts_pm_per_V": {"r13": 3.32, "r51": -0.92, "r22": -0.17, "r33": 0.0}, "refractive_indices_for_light_polarised": {"across c": 2.151, "along c": 1.882}}, "structure": {"cell": {"a": 3.575, "c": 18.539}, "sites": [["Sr", "3a", 0, 0, 0], ["Ca", "3a", 0, 0, 0.1896], ["N", "3a", 0, 0, 0.5899], ["F", "3a", 0, 0, 0.7687]], "relaxed_in": "r²SCAN", "starting_structure": "a calculated one from the Alexandria database"}, "ground_state": {"method": "r²SCAN", "program": "dft", "energy_above_hull_meV_per_atom": 72, "magnetic_order": "none"}, "notes_on_the_results": {"notes": ["The electrons' response keeps r²SCAN's own gap, which is about 2.1 eV on its k-mesh, though a mesh can miss the band edges. The cell is clamped, as above its acoustic resonances, so the part that a piezoelectric strain adds is left out.", "The product n³r is largest for about the same light and field as r."]}, "run_times": {"this_property": ["r²SCAN DFPT Raman tensors and χ⁽²⁾ with their ground state (4 atoms, 7×7×7 k-mesh, further k-points of its own for the field's response): 27 s on 16 vCPUs (Intel Xeon).", "r²SCAN DFPT Γ-point phonons, permittivity and Born charges with their ground state (4 atoms, 256 k-points, further k-points of its own for the field's response): 29 s on 4 vCPUs (Intel Xeon).", "Together these used 9.1 vCPU-minutes."]}}